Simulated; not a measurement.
{"formula": "PtIn6Ga2O8", "space_group": "Fm-3m", "property": "band gap's change with temperature", "method": {"name": "the non-adiabatic theory of Allen, Heine and Cardona, with r²SCAN's electrons and harmonic phonons from displaced atoms in a supercell, and a learned potential's thermal expansion", "program": "VASP 6.6.1, with our DFT code for the Born charges, the electronic permittivity and the expansion's effect on the gap; UPET 0.3.1 for the learned potentials; phonopy 4.13.0 to test the phonons; and our own scripts for the force constants, the longest polar waves, Fröhlich's estimate and the expansion", "known_error": "In our tests on tetrahedral group IV, III–V and II–VI semiconductors, 12 slopes near 300 K were typically 12% off measurement, mostly too gentle, and 15 zero-point shifts 40% off (most against the values in Miglio et al., arXiv:2011.12765), mostly too large in size, but other crystals may err far more: in LiH the method missed nearly all of the gap's measured fall from 0 to 300 K."}, "notes": ["Each shift, and each change of the cell, is from the static crystal, whose atoms are at rest. A band edge's shift is positive upward in energy. The edges' wave vectors are the ground state's, and a real or warm crystal may order its valleys otherwise. Excitons, spin–orbit coupling and the phonons' anharmonicity are left out.", "The thermal expansion is by the quasi-harmonic approximation to first order, in the learned potential PET-OMAD, on a structure that the potential relaxed and DFT didn't. Its strains are put on the cell that is given, and DFT gives their effect on the gap.", "Such potentials' expansions are typically 10 to 20% off measurement, and sometimes far more.", "The phonons were calculated in one supercell, of 68 atoms and with one wave vector for its electrons, and interpolated to a mesh of 12×12×12, with a correction for longer polar waves.", "A broadening of the levels by 20 meV leaves the polar phonons' part of the slope unsure by about 20%, and usually too steep.", "With Pt, spin–orbit coupling can change an edge and its shift.", "Fröhlich's binding, αħω, is what the field of the polar phonons alone would give a carrier at its band edge, and is only for comparison. Its mass is the square of the mean of √m over directions and over the edge's bands, a polar phonon's energy from the edge.", "The gap at 300 K is the ground state's gap without spin–orbit coupling plus the shift, so it has that gap's error.", "The remaining notes are on the crystal's structure and ground state.", "The gap of an oxide of Zn, Cd, In or tetravalent Sn in r²SCAN is often half the real one.", "With spin–orbit coupling a gap in r²SCAN is usually too narrow, so it needn't be nearer the real one than the gap without."], "values": {"slope_at_300_K_meV_per_K": -0.7, "zero_point_shift_meV": -323, "shift_at_300_K_meV": -469, "change_from_0_to_300_K_meV": -146, "band_gap_at_300_K_in_r²SCAN_eV": 0.52, "by_vibrations_at_a_fixed_lattice": {"slope_at_300_K_meV_per_K": -0.61, "zero_point_shift_meV": -300, "shift_at_300_K_meV": -429}, "by_thermal_expansion": {"slope_at_300_K_meV_per_K": -0.09, "zero_point_shift_meV": -24, "shift_at_300_K_meV": -39}, "valence_edge_at_a_fixed_lattice": {"at": "L", "slope_at_300_K_meV_per_K": 0.52, "zero_point_shift_meV": 243, "shift_at_300_K_meV": 360}, "conduction_edge_at_a_fixed_lattice": {"at": "Γ", "slope_at_300_K_meV_per_K": -0.09, "zero_point_shift_meV": -57, "shift_at_300_K_meV": -70}, "frohlich_coupling": {"hole": 3.3, "electron": 0.46}, "frohlich_binding_meV": {"hole": 194, "electron": 27}, "frohlich_mass_m_e": {"hole": 7.1, "electron": 0.13}, "mean_electronic_permittivity": 6.6, "mean_static_permittivity": 14.4, "mean_polar_phonon_meV": 58, "mean_phonon_meV": 35, "rms_displacement_along_one_axis_pm": {"O": {"0 K": 5.4, "300 K": 7.8}, "Ga": {"0 K": 3.7, "300 K": 6.8}, "In": {"0 K": 3.5, "300 K": 7.4}, "Pt": {"0 K": 2.6, "300 K": 5.8}}, "volume_change_in_a_learned_potential_percent": {"0 K": 0.65, "300 K": 1.08}}, "structure": {"cell": {"a": 10.03}, "sites": [["Pt", "4a", 0, 0, 0], ["In", "24e", 0.2537, 0, 0], ["Ga", "8c", 0.25, 0.25, 0.25], ["O", "32f", 0.3587, 0.3587, 0.3587]], "relaxed_in": "r²SCAN", "starting_structure": "a calculated one from the Materials Project"}, "ground_state": {"method": "r²SCAN", "program": "our DFT code", "energy_above_hull_meV_per_atom": 0, "band_gap_eV": 0.99, "band_gap_with_spin_orbit_eV": 0.88, "magnetic_order": "none"}, "notes_on_the_results": {"notes": ["A second learned potential, PET-MAD, gives its own expansion, likewise of a structure that it relaxed, which moves the gap by −22 meV at 0 K and −37 meV at 300 K, with a slope of −0.082 meV/K.", "Halving that mesh moves the shifts at 0 and 300 K by 21 and 10 meV, and the slope by 0.04 meV/K.", "In VASP's runs for the vibrations, the gap between the wave vectors of the ground state's edges is 0.97 eV before any shift."]}, "run_times": {"this_property": ["Our DFT code, r²SCAN single point, 8 runs (17 atoms): from 6 s to 32 s (both of those: 6×6×6 k-mesh) on 4 vCPUs, summing to 2.4 min.", "Our DFT code, r²SCAN DFPT permittivity and Born charges with their ground state (17 atoms, 5×5×5 k-mesh, further k-points of its own for the field's response): 3.9 min on 4 vCPUs (Intel Xeon 6975P-C).", "The learned potential PET-OMAD, relaxation, and quasi-harmonic phonons in supercells (17-atom unit cell): 79 s on 4 vCPUs (Intel Xeon).", "Our DFT code, r²SCAN single point with band energies, 7 runs (17 atoms, 5×5×5 k-mesh, bands at 8 k-points): 5 to 15 s each on 4 vCPUs, summing to 88 s.", "The learned potential PET-MAD, relaxation, and quasi-harmonic phonons in supercells (17-atom unit cell): 2.0 min on 4 vCPUs (AMD EPYC)."]}}